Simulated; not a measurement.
{"formula": "ZrIr", "space_group": "Pm-3m", "property": "relaxed structure and ground state", "method": {"name": "PBEsol", "program": "dft", "in_general": "The crystal is relaxed with density functional theory in a plane-wave PAW code, using PBEsol, a GGA functional, with spin. DFT starts from a learned potential's guess (PET-MAD or PET-OMat) where that lies near the starting structure, and from the starting structure too where the guess goes far. A few collinear magnetic orders are tried wherever a moment survives, and the relaxation keeps the starting symmetry unless such an order lowers it. All this is at 0 K, for perfectly ordered crystals, without zero-point energy, spin–orbit coupling, a Hubbard U or long-range dispersion forces."}, "values": {"volume_Å3_per_atom": 17.45, "density_g_per_cm3": 13.48, "formation_energy_eV_per_atom": -0.763, "band_gap_eV": 0.0, "magnetic_order": "none"}, "structure": {"cell": {"a": 3.268}, "sites": [["Zr", "1a", 0, 0, 0], ["Ir", "1b", 0.5, 0.5, 0.5]], "relaxed_in": "PBEsol", "starting_structure": "a calculated one from the Materials Project", "before_relaxation": {"space_group": "Pm-3m", "cell": {"a": 3.317}, "sites": [["Zr", "1a", 0, 0, 0], ["Ir", "1b", 0.5, 0.5, 0.5]]}}, "notes_on_the_results": {"notes": ["Relaxed ZrIr: space group Pm-3m, 2 atoms in the primitive cell, 17.45 Å³ per atom, 13.48 g/cm³", "Neighbours: Zr has 8 Ir at 2.83 Å and 6 Zr at 3.27 Å. Ir has 8 Zr at 2.83 Å and 6 Ir at 3.27 Å.", "Formation energy: −0.763 eV per atom, from hcp Zr (space group P6_3/mmc) and fcc Ir (space group Fm-3m).", "Magnetism: no moments. No lower state came from starting with parallel or opposed spins.", "Band gap (PBEsol): none, so it is a metal. The density of states at the Fermi level, averaged over about 0.1 eV, is 0.90 per eV per atom."]}, "run_times": {"this_calculation": ["The learned potential PET-MAD, first guess at the structure, which DFT may not use (2 atoms): 11 s on 4 vCPUs (Intel Xeon).", "PBEsol single point, 13 runs: from 4 s (2 atoms, 256 k-points, spin-polarised) to 14 s (4 atoms, 1,024 k-points, spin-polarised, light settings) on 4 vCPUs (AMD EPYC), summing to 93 s.", "PBEsol relaxation, 2 runs (2 atoms, 5 steps): 9 s (2,916 k-points) and 14 s (6,912 k-points) on 4 vCPUs (AMD EPYC).", "PBEsol single point with band energies (2 atoms, 1,372 k-points, bands at 204 k-points): 6 s on 4 vCPUs (AMD EPYC).", "Together these used 8.9 vCPU-minutes."]}}